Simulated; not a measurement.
{"title": "Diffusion of H through IrAl, as an interstitial", "series": ["H in intermetallic compounds, between the sites", "Light impurities in IrAl, between the sites"], "method": "Plane-wave PAW DFT in VASP 6.6.1, in a neutral periodic cell of the ideal crystal, of fixed size, with no spin–orbit coupling. The supercells have no spin, though PBEsol tested the guest's main structures for a moment. The learned potentials PET-OMat-S 1.0 and PET-MAD-S 1.6 proposed structures and shaped the optimiser's steps, and give none of the values. r²SCAN relaxed them with quicker settings: a coarse 2×2×2 k-mesh, a smearing of 0.2 eV, a cutoff of 400 eV, and softer PAW datasets, some with fewer semicore shells. Those also gave the guest's force constants, by central differences with the host held still. Its final energies are single points at 500 eV, with the recommended or harder datasets, on a 5×5×5 mesh in the coarse mesh's density (Harris's energy), extrapolated from a smearing of 0.1 eV to none. For those each structure was given any symmetry that it had within 0.1 Å, and stretched to those datasets' lattice, which was relaxed at 800 eV. r²SCAN+rVV10, PBEsol and RPBE gave single points at those structures on the coarse mesh, stretched to each one's own lattice (for r²SCAN+rVV10 only to first order, by the pressure), and take r²SCAN's correction for the mesh and its force constants. Each relaxed its own gases and elements.", "search": "Between them the potentials found 5 forms and tried 24 paths. r²SCAN's runs on those that could matter numbered 2 for single points, 1 for relaxations and 1 for searches for saddles. Each new saddle that converged was followed down to its ends. Twenty random cases were searched again, harder and from another seed but with the same potentials. They gave no path that was over 0.02 eV (1%) lower. The guest may push out a host atom that stays near, but the crystal has no other defect. In a real film, grain boundaries are often much faster than the lattice.", "definitions": "A migration barrier is the highest saddle of the lowest path found on which the guest can travel without end in those directions, over its lowest form. Directions are on the conventional cell's three axes. The diffusivity is a lone interstitial's, from harmonic transition-state theory for each hop found, summed over the crystal's network of them. It counts only the guest's own vibrations, and leaves out the host's, tunnelling, recrossing, expansion, melting and changes of phase. The theory fails where a barrier is under a few kT, and an error of 0.1 eV is 0.75 decades at 400 °C. The activation energy and D₀ are those of the tangent to ln D against 1/kT. The permeability is the interstitials' steady flux times a film's thickness, with 1 bar of each named gas on one side and no guest on the other. It assumes a dilute solution, surfaces in equilibrium with the gases, and that no compound of the guest forms, so under a reactive gas it's only a coefficient, to be scaled down to the guest's real activity. A relaxation volume is the defect's swelling of the crystal at a fixed shape: the rise in the cell's pressure times its volume, over the bulk modulus for an even scaling of the perfect crystal. A free crystal's can differ much where the crystal is anisotropic or its atoms shift under pressure, and a small one even in sign. The strain energy is roughly what the even swelling would release, and hasn't been taken off.", "known_errors": "The main method was set against measurements of hydrogen in compounds: 1 of its activation energies was off by 22% (0.10 eV too high). That had too few cases for a verdict. Any other quantity here is unchecked. In tests, a still finer mesh moved barriers by up to 0.04 eV (3%) in eight cases, harder datasets at 600 eV by up to 0.01 eV (1%) in six, and a self-consistent density by as much in five. The fine mesh's own correction can be 0.2 eV (about 10%), so the path that the coarse one chose may not be quite the lowest. The cell's size wasn't tested. Relaxation volumes come from the coarse mesh, and were up to 12% off for five interstitials, and probably about 20% for copper's vacancy, though one doubtful test gave 50%. A hop that seemed to lie well under the highest had only one single point, which can miss its top.", "doubts": ["Some of these results are doubtful; see the notes after them."], "host": {"name": "IrAl", "structure": "CsCl type", "space_group": "Pm-3m (221)", "r²SCAN lattice constants, Å": [2.994, 2.994, 2.994], "r²SCAN bulk modulus, under a uniform stretch with no relaxation, GPa": 253, "supercell": "108 sites, about 13 Å or more from their images", "formation energy, eV per atom": {"r²SCAN": -1.07, "r²SCAN+rVV10": -1.06, "PBEsol": -0.94, "RPBE": -0.94}, "r²SCAN mean Bader charges, e": {"Ir": -2.25, "Al": 2.25}}, "traps": "In r²SCAN, the Al vacancy binds this guest by 1.01 eV. In r²SCAN, the Ir vacancy binds this guest by 0.97 eV. With vacancies in equilibrium, r²SCAN has at most about 10^-2 of the guests as interstitials at 400 °C. So a measured diffusivity would be that much lower, unless the guest moves faster with vacancies, which wasn't calculated. Such traps lower the effective diffusivity, but not the steady permeation by interstitials.", "values": {"migration barrier in all three dimensions, eV": {"static": {"r²SCAN": 0.62, "r²SCAN+rVV10": 0.62, "PBEsol": 0.61, "RPBE": 0.6}, "with zero-point energies": {"r²SCAN": 0.63, "r²SCAN+rVV10": 0.63, "PBEsol": 0.62, "RPBE": 0.61}}, "agreement": "r²SCAN, r²SCAN+rVV10, PBEsol and RPBE put the lowest static barrier from 0.60 to 0.62 eV, a spread of 3% of r²SCAN's value.", "diffusivity": {"log₁₀ D, with D in m²/s": {"100 °C": {"r²SCAN": -14.9, "r²SCAN+rVV10": -14.9, "PBEsol": -14.8, "RPBE": -14.6}, "400 °C": {"r²SCAN": -11.0, "r²SCAN+rVV10": -11.0, "PBEsol": -10.9, "RPBE": -10.8}, "800 °C": {"r²SCAN": -9.2, "r²SCAN+rVV10": -9.2, "PBEsol": -9.2, "RPBE": -9.1}}, "activation energy at 400 °C, eV": {"r²SCAN": 0.65, "r²SCAN+rVV10": 0.65, "PBEsol": 0.64, "RPBE": 0.62}, "log₁₀ D₀ at 400 °C, with D₀ in m²/s": {"r²SCAN": -6.2, "r²SCAN+rVV10": -6.2, "PBEsol": -6.2, "RPBE": -6.2}}, "r²SCAN's diffusivity of deuterium over that of H": {"100 °C": 0.92, "400 °C": 0.79, "800 °C": 0.74}, "log₁₀ of the permeability, in atoms m⁻¹ s⁻¹": {"under H₂": {"100 °C": {"r²SCAN": -12.5, "r²SCAN+rVV10": -12.3, "PBEsol": -8.3, "RPBE": -11.0}, "400 °C": {"r²SCAN": 1.8, "r²SCAN+rVV10": 1.9, "PBEsol": 4.1, "RPBE": 2.6}, "800 °C": {"r²SCAN": 8.4, "r²SCAN+rVV10": 8.5, "PBEsol": 9.8, "RPBE": 8.9}}}}, "the lowest form, in r²SCAN": {"form": "The guest lies 1.5 Å from the nearest site, which is one of Ir.", "guest's nearest atoms' distances, Å": {"Ir": [1.69, 1.69], "Al": [2.12, 2.12, 2.12, 2.12]}, "guest's Bader charge, e": -0.28, "guest's Bader volume, Å³": 3.2, "quanta of the guest's vibrations, meV": [86, 86, 218], "relaxation volume, Å³": 4.9, "strain energy of the fixed cell, eV": 0.01, "atoms around the guest (x y z from it, Å)": "Ir 0.00 -1.69 0.00; Ir 0.00 1.69 0.00; Al -1.50 0.00 1.50; Al 1.50 0.00 -1.50; Al -1.50 0.00 -1.50; Al 1.50 0.00 1.50; Ir -2.98 1.51 0.00; Ir 0.00 1.51 2.98; Ir -2.98 -1.51 0.00; Ir 0.00 -1.51 2.98; Ir 0.00 1.51 -2.98; Ir 2.98 1.51 0.00; Ir 0.00 -1.51 -2.98; Ir 2.98 -1.51 0.00"}, "the highest saddle for travel in all three dimensions, in r²SCAN": {"on a hop in which": "the guest moves 2.12 Å", "form": "The guest lies 1.58 Å from the nearest site, which is one of Ir.", "guest's nearest atoms' distances, Å": {"Ir": [1.64], "Al": [1.77, 1.77]}, "guest's Bader charge, e": -0.44, "guest's Bader volume, Å³": 3.5, "quanta of the guest's vibrations across the path, meV": [194, 216], "relaxation volume, Å³": 4.8, "strain energy of the fixed cell, eV": 0.01, "atoms around the guest (x y z from it, Å)": "Ir 1.16 -1.16 0.00; Al -0.43 0.43 1.67; Al -0.43 0.43 -1.67; Ir -1.86 -1.10 0.00; Ir 1.10 1.86 0.00; Ir -1.88 1.88 0.00; Al -0.38 -2.62 -1.51; Al -0.38 -2.62 1.51; Al 2.62 0.38 -1.51; Al 2.62 0.38 1.51; Ir 1.12 -1.12 3.00; Ir 1.12 -1.12 -3.00"}, "path": {"about": "These hops can be repeated without end, with any steps between forms that differ by under 0.35 Å, which are taken to have no barrier and aren't listed. Energies here are r²SCAN's with the quicker settings, which can be 0.1 eV or more off, over form A, which is the lowest. A form with no energy wasn't fully relaxed in DFT, and its shape may be a learned potential's.", "forms": {"A": {"energy, eV": 0.0, "form": "The guest lies 1.5 Å from the nearest site, which is one of Ir.", "guest's nearest atoms' distances, Å": {"Ir": [1.69, 1.69], "Al": [2.12, 2.12, 2.12, 2.12]}}}, "hops": [{"from": "A", "to": "A", "in which": "the guest moves 2.12 Å", "top, eV": 0.62}]}, "notes_on_the_results": {"doubts": ["In r²SCAN, vacancies of all its elements, in the crystal's own proportions, cost only -0.02 eV each. So the real crystal is probably full of them, and the ideal one may describe it poorly."]}, "run_times": ["a perfect crystal, relaxed in r²SCAN in VASP, 4 runs (1 to 2 atoms): 28 to 86 s each on 32 vCPUs (AMD EPYC, Intel Xeon).", "a perfect crystal, relaxed in PBEsol in VASP, 3 runs (1 to 2 atoms): 27 to 42 s each on 32 vCPUs (AMD EPYC).", "a perfect crystal, relaxed in RPBE in VASP, 3 runs (1 to 2 atoms): 27 to 52 s each on 32 vCPUs (AMD EPYC).", "a perfect crystal, relaxed in r²SCAN+rVV10 in VASP, 3 runs (1 to 2 atoms): 52 to 92 s each on 32 vCPUs (AMD EPYC, Intel Xeon).", "a reference gas, relaxed in r²SCAN in VASP, with its vibrations (2 atoms): 197 s on 16 vCPUs (AMD EPYC).", "a reference gas, relaxed in PBEsol in VASP, with its vibrations (2 atoms): 195 s on 16 vCPUs (AMD EPYC).", "a reference gas, relaxed in RPBE in VASP, with its vibrations (2 atoms): 90 s on 16 vCPUs (AMD EPYC).", "a reference gas, relaxed in r²SCAN+rVV10 in VASP, with its vibrations (2 atoms): 550 s on 16 vCPUs (AMD EPYC).", "single points in r²SCAN and r²SCAN+rVV10 in VASP, with Bader charges by critic2, and r²SCAN's levels on the fine mesh, 3 runs (108 to 109 atoms): 1,416 to 2,437 s each on 32 vCPUs (AMD EPYC, Intel Xeon).", "a PBEsol single point in VASP, on the coarse mesh, 3 runs (108 to 109 atoms): 454 to 609 s each on 16 vCPUs (AMD EPYC, Intel Xeon).", "a RPBE single point in VASP, on the coarse mesh, 3 runs (108 to 109 atoms): 495 to 748 s each on 16 vCPUs (AMD EPYC).", "a search for forms and paths with the learned potential PET-OMat-S 1.0, which only proposes structures (109 atoms): 453 s on 8 vCPUs (AMD EPYC).", "a search for forms and paths with the learned potential PET-MAD-S 1.6, which only proposes structures (109 atoms): 313 s on 8 vCPUs (AMD EPYC).", "the choice of the next runs, with any further paths from the learned potential PET-OMat-S 1.0, 3 runs: 2 to 3 s each on 4 vCPUs (AMD EPYC).", "a r²SCAN single point in VASP, to screen a proposed structure, 2 runs (109 atoms): 503 to 716 s each on 16 vCPUs (AMD EPYC).", "a r²SCAN relaxation in VASP, with the guest's force constants (109 atoms): 1,444 s on 32 vCPUs (AMD EPYC).", "a r²SCAN search for a saddle in VASP, with the guest's force constants and a descent to its ends (109 atoms): 2,803 s on 32 vCPUs (AMD EPYC).", "PBEsol single points in VASP, with and without spin, 2 runs (109 atoms): 1,643 to 1,776 s each on 16 vCPUs (AMD EPYC)."]}